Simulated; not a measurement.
{"formula": "C2H4O", "space_group": "P2_1/c", "property": "electric field gradients and quadrupole couplings", "method": {"name": "r²SCAN+rVV10", "program": "dft", "known_error": "In our tests on 74 crystals, 83 quadrupole couplings of various elements lay typically 10% from the measured ones, and within 25% four times in five, though small ones can be far off."}, "notes": ["The gradients are for atoms at rest. Vzz is the tensor's principal value of largest size. A coupling is the size of eQVzz/h, for the isotope's tabulated quadrupole moment Q (Stone, IAEA, INDC(NDS)-0833, 2021). A site's number counts its element's sites in the structure's order.", "Our tests had no ²H. Where water or a CH₃, NH₃ or NH₄ group turns, a measured coupling is an average, and can be far smaller.", "The remaining notes are on the crystal's structure and ground state.", "In a crystal of molecules, the gap in r²SCAN+rVV10 was typically 35 to 45% narrower than by G₀W₀ in our tests."], "caution": "The crystal's structure or ground state is in some doubt; see the notes after the results.", "values": {"sites": {"C1": {"Vzz_1e21_V_per_m2": 3.92, "asymmetry": 0.3}, "C2": {"Vzz_1e21_V_per_m2": 3.87, "asymmetry": 0.26}, "H1": {"Vzz_1e21_V_per_m2": 2.72, "asymmetry": 0.05, "isotope": "2H", "quadrupole_coupling_size_MHz": 0.188, "highest_NQR_line_MHz": 0.143}, "H2": {"Vzz_1e21_V_per_m2": 2.8, "asymmetry": 0.06, "isotope": "2H", "quadrupole_coupling_size_MHz": 0.193, "highest_NQR_line_MHz": 0.148}, "H3": {"Vzz_1e21_V_per_m2": 2.85, "asymmetry": 0.06, "isotope": "2H", "quadrupole_coupling_size_MHz": 0.197, "highest_NQR_line_MHz": 0.15}, "H4": {"Vzz_1e21_V_per_m2": 2.75, "asymmetry": 0.07, "isotope": "2H", "quadrupole_coupling_size_MHz": 0.19, "highest_NQR_line_MHz": 0.146}, "O": {"Vzz_1e21_V_per_m2": -21.3, "asymmetry": 0.26, "Vzz_axis": "at 90° to its shortest bond (to C)", "isotope": "17O", "quadrupole_coupling_size_MHz": 13.2, "highest_NQR_line_MHz": 3.91}}}, "structure": {"cell": {"a": 4.477, "b": 8.285, "c": 6.969, "beta": 117.37}, "sites": [["C", "4e", 0.1487, 0.0577, 0.3027], ["C", "4e", 0.3551, 0.1334, 0.2157], ["H", "4e", 0.0834, 0.5691, 0.7698], ["H", "4e", 0.1514, 0.1075, 0.4476], ["H", "4e", 0.4356, 0.0614, 0.1177], ["H", "4e", 0.4883, 0.7364, 0.2017], ["O", "4e", -0.0012, 0.1621, 0.1175]], "relaxed_in": "r²SCAN+rVV10", "starting_structure": "a measured one from the Crystallography Open Database"}, "ground_state": {"method": "r²SCAN+rVV10", "program": "dft", "energy_above_hull_meV_per_atom": 363, "magnetic_order": "none"}, "notes_on_the_results": {"notes": ["By Löwdin's projections, O's p orbital along the axis of Vzz holds 1.90 electrons, and the two across it 1.39 each on average. These counts move charge from anions to cations, so they compare only between sites with like neighbours, and to about 0.03 electron. In our tests such counts followed large changes of a gradient, but not always those of about 10%.", "The remaining notes are on the crystal's structure and ground state.", "Its volume ends 9% smaller than in the measured structure from which it began. The calculation leaves out thermal and zero-point expansion.", "Another structure of this formula, a measured one (COD 7225252) in space group P-1, made of separate C₄H₈O₂ molecules, lies 232 meV per atom below the crystal."]}, "run_times": {"this_property": ["r²SCAN+rVV10 single point with electric field gradients (28 atoms, 180 k-points): 4 s on 16 vCPUs (AMD EPYC).", "r²SCAN+rVV10 single point (28 atoms, 180 k-points): 16 s on 16 vCPUs (AMD EPYC).", "Together these used 5.3 vCPU-minutes."]}}